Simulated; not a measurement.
{"formula": "La2BeGa2O7", "space_group": "P-42_1m", "property": "Bader charges", "method": {"name": "r²SCAN, with Bader's analysis of the density", "program": "our DFT code", "known_error": "In our tests on over 100 crystals, our DFT code's and VASP's mean charges of an element differed by 0.01 e in the median, and by about 0.3 e at most, in perchlorates, where our DFT code's match a calculation with all the electrons."}, "notes": ["Sites are numbered by element in the order of the structure's list, and are given only where an element's atoms differ by 0.05 e or more.", "A Bader charge is not an oxidation state: in a salt it's usually smaller, and in an alloy it also counts how the atoms share the space.", "Our own script averages the atoms' charges, and gives any maximum of the density on a bond between two like atoms of a non-metal or metalloid to those atoms.", "The remaining notes are on the crystal's structure and ground state.", "The gap in r²SCAN is typically 20 to 30% too narrow, by our tests."], "values": {"mean_charges_e": {"La": 2.2, "Be": 1.76, "Ga": 1.87, "O": -1.41}, "charges_of_unlike_sites_e": {"O1": -1.38, "O2": -1.35, "O3": -1.45}, "mean_basin_volumes_Å3": {"La": 18.7, "Be": 1.4, "Ga": 8.9, "O": 14.6}}, "structure": {"cell": {"a": 7.782, "c": 5.249}, "sites": [["La", "4e", 0.1673, 0.6673, 0.487], ["Be", "2a", 0, 0, 0], ["Ga", "4e", 0.3496, 0.8496, 0.0299], ["O", "2c", 0, 0.5, 0.8126], ["O", "4e", 0.3653, 0.8653, 0.6846], ["O", "8f", 0.0893, 0.1474, 0.8112]], "relaxed_in": "r²SCAN", "starting_structure": "a calculated one from the Materials Project"}, "ground_state": {"method": "r²SCAN", "program": "our DFT code", "energy_above_hull_meV_per_atom": 46, "magnetic_order": "none"}, "run_times": {"this_property": ["Our DFT code, r²SCAN single point with Bader charges (24 atoms, 175 k-points): 81 s on 4 vCPUs (Intel Xeon)."]}}